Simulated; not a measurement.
{"formula": "C8H14N2O9Sr", "space_group": "C2/c", "property": "surface energy and band edges", "of": {"face": "(1 0 0)", "termination": "half a plane of SrO, with H at 0.25 Å beneath it as cut"}, "method": {"name": "r²SCAN+rVV10 on a slab, with HSE06 for the band edges that are marked so", "program": "dft", "known_error": "In our tests on ten faces, ionisation energies were on average 0.4 eV off in HSE06 and 0.8 in r²SCAN, and up to 1.1 and 1.7 too low (MgO), and seven faces' affinities 0.3 and 0.4 eV off on average, and up to 0.9 and 1.2; the surface energy is untested."}, "notes": ["The cut leaves half of one plane on each side, and a face that ends in a whole plane can have very different values.", "The cut breaks 15.1 Sr–O (2.57 to 2.89 Å) and 3.8 O–H (0.97 Å) bonds per nm², for the two new faces together.", "The slab is bare and stoichiometric. A learned potential (PET-OMat) chose its cut and starting positions, from which r²SCAN+rVV10 relaxed it, with its middle held. A reconstruction may have been missed.", "The remaining notes are on the crystal's structure and ground state.", "The gap in r²SCAN+rVV10 is typically 20 to 30% too narrow, by our tests."], "caution": "Some of these results are doubtful; see the notes after them.", "values": {"surface_energy_J_per_m2": 0.62, "ionisation_energy_eV": 5.21, "electron_affinity_eV": 0.3, "ionisation_energy_hse06_eV": 5.89, "electron_affinity_hse06_eV": -0.15, "tensile_surface_stress_averaged_over_directions_N_per_m": 0.3, "outer_atoms_move_out_from_slab_middle_A": {"Sr": -0.47, "O": 0.39}}, "structure": {"cell": {"a": 23.526, "b": 6.633, "c": 7.964, "beta": 100.95}, "sites": [["Sr", "4e", 0, 0.125, 0.25], ["C", "8f", 0.0912, 0.1765, 0.9411], ["C", "8f", 0.1375, 0.2603, 0.0839], ["C", "8f", 0.2142, 0.4284, 0.9738], ["C", "8f", 0.2267, 0.0767, 0.0717], ["O", "4e", 0, 0.5046, 0.25], ["O", "8f", 0.0406, 0.1687, 0.975], ["O", "8f", 0.0804, 0.2732, 0.4815], ["O", "8f", 0.1037, 0.1191, 0.8033], ["O", "8f", 0.1864, 0.4127, 0.446], ["N", "8f", 0.195, 0.2649, 0.0438], ["H", "8f", 0.011, 0.4066, 0.8474], ["H", "8f", 0.0873, 0.2227, 0.5986], ["H", "8f", 0.1175, 0.329, 0.4655], ["H", "8f", 0.1244, 0.4109, 0.1158], ["H", "8f", 0.1385, 0.1655, 0.1966], ["H", "8f", 0.2014, 0.0453, 0.5005], ["H", "8f", 0.2323, 0.0363, 0.2073]], "relaxed_in": "r²SCAN+rVV10", "starting_structure": "a measured one from the Crystallography Open Database", "slab": {"atoms": 136, "thickness_A": 23.1, "surface_cell": {"a": 6.63, "b": 7.96, "gamma": 90.0}}}, "ground_state": {"method": "r²SCAN+rVV10", "program": "dft", "energy_above_hull_meV_per_atom": 127, "magnetic_order": "none"}, "notes_on_the_results": {"notes": ["Relaxing forms new O–H bonds of 0.97 Å in place of severed ones.", "It moves H atoms by up to 2.5 Å, so the values are of a face that has rearranged, and may no longer end as it was cut.", "The remaining notes are on the crystal's structure and ground state.", "Its volume ends 5% smaller than in the measured structure from which it began."]}, "run_times": {"this_property": ["The learned potential PET-OMat, first guess at the structure, which DFT may not use (68 atoms): 21 s on 4 vCPUs (AMD EPYC).", "The learned potential PET-OMat, screening and relaxations of candidate slabs, 7 runs: from 9 s (at most 128 atoms) to 21 min (at most 200 atoms, 4 faces) on 16 vCPUs, summing to 52 min.", "r²SCAN+rVV10 single point, 25 runs: from 7 s (68 atoms, 24 k-points) to 13 min (204 atoms, 45 k-points, cell with vacuum) on 16 vCPUs, summing to 54 min.", "r²SCAN+rVV10 relaxation in a fixed cell, 6 runs (cell with vacuum): from 63 s (136 atoms, 9 k-points, 12 steps) to 3.8 min (136 atoms, 6 k-points, 19 steps) on 16 vCPUs, summing to 13 min.", "r²SCAN+rVV10 single point with band energies, 5 runs: from 4 s (68 atoms, 9 k-points, bands at 1 k-point) to 1.8 min (204 atoms, 8 k-points, bands at 17 k-points, cell with vacuum) on 16 vCPUs, summing to 5.0 min.", "HSE06 single point with band energies (68 atoms, 9 k-points, bands at 2 k-points): 22 s on 16 vCPUs (AMD EPYC).", "HSE06 single point, 3 runs (cell with vacuum): from 23 s (68 atoms, 4 k-points) to 69 s (136 atoms, 2 k-points) on 16 vCPUs (AMD EPYC), summing to 2.1 min.", "Together these used 34 vCPU-hours.", "These runs were for 7 cuts of its faces together."]}}